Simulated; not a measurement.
{"material": "amorphous Si₅₇Sc₂₉Y₈Al₆ oxide", "family": "silicate, aluminate and oxynitride glasses", "design": {"Al": 6, "Mg": 0, "Sr": 0, "La": 0, "Y": 8, "Sc": 29, "Ta": 0, "Ti": 0, "nitrogen": 0}, "nominal_atomic_percent": {"Si": 20.47, "Sc": 10.41, "Y": 2.87, "Al": 2.15, "O": 64.09}, "method": "A learned potential (a NEP fitted to r²SCAN) cooled 16 melts of about 401 atoms from 3844 K at 7 K/ps in LAMMPS. Anions were kept from pairing in the melts, and any percentage of N in the name is of the anions. The densities and neighbours are the potential's, at 300 K, over the 16 that stayed amorphous. The mean coordination counts the anions around a cation, which lie within 2.4 Å of Al, 2.75 Å of Sc, 2.1 Å of Si and 3 Å of Y. The neighbours are counted in the same way. The rest are means over small cells, which the potential quenched faster. r²SCAN in the DFT code relaxed the atoms without spin, in a cell whose volume the potential had set, and HSE06 was run on the result. A gap lies between a cell's highest filled and lowest empty levels at Γ, so tail and defect states count. The formation energy is from the elements' crystals and O₂ and N₂ molecules, with no correction. The quench is many orders of magnitude faster than any real melt's, and the glass has no hydrogen or pores, so a deposited film may be denser or lighter. This composition may crystallise or unmix when it is really melted.", "check_against_measurements": {"summary": "This method's density was compared with 56 measurements on bulk silicate, aluminate and oxynitride glasses, of which 23 were new after the potential's last refit. It was 4% low on average and 11% low at worst, in the only glass with Ta, and a change between two glasses was off by 3.7% (root mean square). Only one glass had Ti, and every one with nitrogen also had Mg, Sr, Sc, Y or La. The number density is the same quantity over the known mean mass, so it has the same errors. No deposited film was compared, and nor was any gap, formation energy or coordination number.", "properties": {"density": {"bar": "met", "least_change_taken_as_resolved": "8%"}, "number density": {"bar": "met", "least_change_taken_as_resolved": "8%"}}}, "density_g_per_cm3": {"mean": 2.907, "standard_error": 0.011}, "atoms_per_nm3": {"mean": 73.495, "standard_error": 0.28}, "mean_coordination": {"mean": 4.681, "standard_error": 0.012}, "formation_energy_ev_per_atom": {"mean": -3.192, "standard_error": 0.006}, "r2scan_gap_ev": {"mean": 4.359, "standard_error": 0.142}, "hse06_gap_ev": {"mean": 5.667, "standard_error": 0.12}, "each_glass_density_g_per_cm3": [2.957, 2.992, 2.893, 2.881, 2.885, 2.849, 2.914, 2.913, 2.892, 2.815, 2.905, 2.937, 2.884, 2.92, 2.927, 2.942], "neighbours": {"Al": {"O": {"number": 4.174, "distance_angstrom": 1.785}}, "Sc": {"O": {"number": 5.63, "distance_angstrom": 2.153}}, "Si": {"O": {"number": 4.004, "distance_angstrom": 1.632}}, "Y": {"O": {"number": 6.446, "distance_angstrom": 2.371}}}, "small_cells": {"asked": 6, "relaxed": 6, "with_hse06": 6, "whose_relaxation_ended_early": 0, "with_crystalline_order": 0}, "run_times": ["a learned potential's quench at 7 K/ps in LAMMPS, 4 melts to a run, 4 runs (401 atoms): 2,955 to 3,486 s each on 4 vCPUs (AMD EPYC, Intel Xeon).", "a learned potential's quench of 6 small cells in LAMMPS (78 atoms): 188 s on 4 vCPUs (AMD EPYC).", "r²SCAN relaxation, 6 runs (78 to 81 atoms): 31 to 139 s each on 16 vCPUs (AMD EPYC, Intel Xeon).", "r²SCAN single point, 6 runs (78 to 81 atoms): 6 to 13 s each on 16 vCPUs (AMD EPYC, Intel Xeon).", "HSE06 single point, 6 runs (78 to 81 atoms): 13 to 26 s each on 16 vCPUs (AMD EPYC, Intel Xeon)."]}